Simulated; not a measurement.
{"title": "GeCl₄(g) + H* → GeCl₃* + HCl(g), at a surface Si atom on H-covered Si(111)", "sort": "exchange with a surface group", "process": "epitaxy on Si from the vapour, or its doping, pretreatment or contamination", "equation": "GeCl₄(g) + H* → GeCl₃* + HCl(g)", "surface": "H-covered Si(111): unreconstructed. Each dangling bond bears H. The site is a surface Si atom. In the equation, * marks a group on the surface.", "molecules": ["germanium tetrachloride"], "series": [{"series": "exchange with a surface group, as the reaction changes (crystal: Si; face: (111); cover of the other sites: H; at a surface Si atom)", "what_changes": "the reaction", "here": "GeCl₄(g) + H* → GeCl₃* + HCl(g)"}, {"series": "exchange with a surface group, as the face changes (reaction: GeCl₄(g) + H* → GeCl₃* + HCl(g); crystal: Si; cover of the other sites: H; at a surface Si atom)", "what_changes": "the face", "here": "(111)"}, {"series": "exchange with a surface group, as the crystal changes (reaction: GeCl₄(g) + H* → GeCl₃* + HCl(g); face: (111); cover of the other sites: H)", "what_changes": "the crystal", "here": "Si, at a surface Si atom"}], "method": {"slab": "The slab has 8 atomic layers, and was built at the bulk's r²SCAN+rVV10 lattice constants. Its lowest two layers are held, as is the underside's ending of H. The top's reconstruction and cover were chosen, and weren't tested against others. For this record DFT relaxed all but the 27 held atoms of the slab's 90 (Si₇₂H₁₈), in a periodic cell of 11.53 by 11.53 Å at 120° (1.15 nm²) that is 30 Å high.", "dft": "Plane-wave PAW DFT in our DFT code, with a cutoff of 510 eV (around which the plane waves fade out), a 2×2 mesh of k-points shifted from Γ by 0.5 and 0.5 of a step, Gaussian smearing of 0.02 eV and a dipole correction. Each gas is one molecule in a box, at the same cutoff. Structures were converged on r²SCAN+rVV10's own forces, to 0.03 eV/Å unless a doubt says otherwise, by our optimiser, in which a learned potential only chooses the next point. Each energy is then a single point with a search for lower electronic states, magnetic ones included. The values in HSE06-D3(BJ), rev-vdW-DF2 and RPBE are such single points on r²SCAN+rVV10's structures, and not those methods' own minima or saddles. RPBE has no dispersion term, so can put a state that dispersion binds, as it does a large adsorbed molecule, far too high.", "search": "Paths were searched with the potential PET-MAD (PET-MAD-S 1.6, learned from r²SCAN without spin), with D3(BJ) added. From 1 choice of reacting atoms it relaxed 301 poses with the bonds half made, tried to climb from 20 of them to saddles, and drove the bonds from 78 other starts, and found 1 path. One of the lowest paths was then tried in DFT. Each saddle has a negative curvature in DFT, and was followed down on both sides. A lower path, or another reaction altogether, may exist. Any barrier between the gas and the path's start wasn't searched for in DFT.", "clusters": "A value “on a cluster” is the slab's in HSE06-D3(BJ), plus the named method's less HSE06-D3(BJ)'s on H10Cl4GeSi4, which is cut from each structure around the reacting atoms, with H on its 9 cut bonds. A gas is its own cluster. Those runs are our DFT code's, all-electron and scalar-relativistic, with the functionals in x2c-TZVPPall with added diffuse functions, and with no counterpoise correction. CCSD(T) is on restricted Hartree–Fock orbitals, with a frozen core and frozen natural orbitals, in x2c-TZVPPall, and MP2 adds the step to x2c-QZVPPall with diffuse functions, without extrapolating. Whatever the cluster leaves out, such as most of a molecule's binding by dispersion, stays the hybrid's. As a test of the cut, the change from r²SCAN+rVV10 to HSE06-D3(BJ) in the barrier differs by 0.07 eV between cluster and slab, or 3% of that value.", "zero_point_terms": "They are harmonic, from the vibrations of 10 atoms at and around the reacting bonds, with all the others held. Each is for r²SCAN+rVV10's own states, and needn't suit a method whose value is between others.", "warnings": "The optimiser's points go through the program's interface for dynamics, which can warn of a trajectory's energy whenever the search jumps to an unrelated structure. A real change of electronic state at a given structure shows against its single point, and is then listed as a doubt."}, "known_errors": ["This sort of step hasn't been checked against measurements. Where 17 of our saddles' energies from the gas were set against experiments, mostly for small molecules on silicon and metals, r²SCAN+rVV10 was off by 0.38 eV on average (70% of their mean size), and too low in 16. On the same structures the error was 0.30 eV (55%) in rev-vdW-DF2, 0.28 eV (51%) in RPBE.", "In 94 random steps of this kind, a second search with two to four times the tries found a path more than 0.1 eV lower, or one with no barrier, in 6, where barriers averaged 1.0 eV. Six slower ones hadn't ended, and neither search can find a mechanism that wasn't among its routes.", "On our structures, mostly of non-metals, VASP's single points repeated 133 of r²SCAN+rVV10's barriers to 0.008 eV on average (1% of their mean size), and 159 reaction energies to 0.012 eV (1%). A finer k-mesh moved such values by under 0.01 eV on average (under 1%), and by 0.17 eV at most.", "Energies are electronic ones, extrapolated to no smearing, with no zero-point, thermal or entropy terms and no spin–orbit coupling. They hold for this slab and coverage, and the slab's size wasn't varied for this case."], "reacting_bonds": {"site_and_mechanism": "the two bonds swap partners", "bonds_to_form": ["Ge91–Si5", "Cl92–H89"], "bonds_to_break": ["Ge91–Cl92", "Si5–H89"]}, "outcome": "One saddle was found on the path.", "values": [{"quantity": "barrier", "definition": "The energy of the saddle less that of the adsorbed complex. The path itself starts 0.06 eV above the latter, and no barrier between those two was calculated.", "eV": {"r²SCAN+rVV10": 2.22, "CCSD(T) on a cluster": 2.54, "HSE06-D3(BJ)": 2.23, "rev-vdW-DF2": 2.0, "RPBE": 2.6, "ωB97M-V on a cluster": 2.52}, "agreement": "The slab's 3 methods with dispersion span 0.23 eV, or 10% of r²SCAN+rVV10's value.", "zero_point_term_to_add_eV": {"r²SCAN+rVV10": -0.1}}, {"quantity": "saddle's energy from the gas", "definition": "The energy of the saddle less that of the reactants apart. It's negative where the saddle lies below the gas's level.", "eV": {"r²SCAN+rVV10": 1.95, "CCSD(T) on a cluster": 2.15, "HSE06-D3(BJ)": 1.8, "rev-vdW-DF2": 1.71, "RPBE": 2.76, "ωB97M-V on a cluster": 2.12}, "agreement": "The slab's 3 methods with dispersion agree on the sign, and span 0.24 eV, or 12% of r²SCAN+rVV10's value. RPBE, without dispersion, has the same sign as r²SCAN+rVV10.", "zero_point_term_to_add_eV": {"r²SCAN+rVV10": -0.09}}, {"quantity": "reverse barrier", "definition": "The energy of the saddle less that of the path's end.", "eV": {"r²SCAN+rVV10": 2.31, "CCSD(T) on a cluster": 2.7, "HSE06-D3(BJ)": 2.48, "rev-vdW-DF2": 2.18, "RPBE": 2.39, "ωB97M-V on a cluster": 2.65}, "agreement": "The slab's 3 methods with dispersion span 0.30 eV, or 13% of r²SCAN+rVV10's value.", "zero_point_term_to_add_eV": {"r²SCAN+rVV10": -0.08}}, {"quantity": "largest rise", "definition": "Each method's own largest rise from one state to a later one, between the reactants and the products, among the states that it calculated. In r²SCAN+rVV10 it's from the adsorbed complex to the saddle.", "eV": {"r²SCAN+rVV10": 2.22, "CCSD(T) on a cluster": 2.54, "HSE06-D3(BJ)": 2.23, "rev-vdW-DF2": 2.0, "RPBE": 2.76, "ωB97M-V on a cluster": 2.52}, "agreement": "The slab's 3 methods with dispersion span 0.23 eV, or 10% of r²SCAN+rVV10's value.", "zero_point_term_to_add_eV": {"r²SCAN+rVV10": -0.1}}, {"quantity": "adsorption energy", "definition": "The energy of the adsorbed complex less that of the reactants apart. It's negative where the gas binds, before it reacts. Only places near the reacting sites were searched.", "eV": {"r²SCAN+rVV10": -0.27, "CCSD(T) on a cluster": -0.39, "HSE06-D3(BJ)": -0.43, "rev-vdW-DF2": -0.29, "RPBE": 0.16, "ωB97M-V on a cluster": -0.4}, "agreement": "The slab's 3 methods with dispersion agree on the sign, and span 0.16 eV, or 59% of r²SCAN+rVV10's value. RPBE, without dispersion, has the opposite sign to r²SCAN+rVV10.", "zero_point_term_to_add_eV": {"r²SCAN+rVV10": 0.01}}, {"quantity": "reaction energy", "definition": "The energy of the products apart less that of the reactants apart. It's negative where the step releases energy. The surface after was relaxed from this path's end, and may not be in its lowest form.", "eV": {"r²SCAN+rVV10": -0.13, "CCSD(T) on a cluster": -0.32, "HSE06-D3(BJ)": -0.42, "rev-vdW-DF2": -0.25, "RPBE": 0.33, "ωB97M-V on a cluster": -0.29}, "agreement": "The slab's 3 methods with dispersion agree on the sign, and span 0.29 eV, or 223% of r²SCAN+rVV10's value. RPBE, without dispersion, has the opposite sign to r²SCAN+rVV10.", "zero_point_term_to_add_eV": {"r²SCAN+rVV10": -0.05}}, {"quantity": "reaction energy before anything leaves", "definition": "The energy of the path's end less that of the reactants apart.", "eV": {"r²SCAN+rVV10": -0.36, "CCSD(T) on a cluster": -0.55, "HSE06-D3(BJ)": -0.68, "rev-vdW-DF2": -0.47, "RPBE": 0.37, "ωB97M-V on a cluster": -0.53}, "agreement": "The slab's 3 methods with dispersion agree on the sign, and span 0.32 eV, or 89% of r²SCAN+rVV10's value. RPBE, without dispersion, has the opposite sign to r²SCAN+rVV10.", "zero_point_term_to_add_eV": {"r²SCAN+rVV10": -0.01}}, {"quantity": "desorption energy of what leaves", "definition": "The energy of the products apart less that of the path's end. It includes the surface's relaxation afterwards, and no barrier to it was searched for.", "eV": {"r²SCAN+rVV10": 0.23, "CCSD(T) on a cluster": 0.23, "HSE06-D3(BJ)": 0.26, "rev-vdW-DF2": 0.23, "RPBE": -0.04, "ωB97M-V on a cluster": 0.24}, "agreement": "The slab's 3 methods with dispersion agree on the sign, and span 0.03 eV, or 13% of r²SCAN+rVV10's value. RPBE, without dispersion, has the opposite sign to r²SCAN+rVV10.", "zero_point_term_to_add_eV": {"r²SCAN+rVV10": -0.03}}], "rate_constants": {"about": "log₁₀ of rates in s⁻¹ over one saddle at one site, by harmonic transition-state theory. Each takes its method's energies, and r²SCAN+rVV10's quantum vibrations of the atoms that the zero-point terms cover, with those under 50 cm⁻¹ raised to that. The spread is that of the methods with dispersion. It isn't the whole error, since tunnelling, other paths, anharmonic motion and the other atoms' entropy are left out. None is given where a barrier is too low for the theory, or from a molecule that the method binds by under 3kT. They haven't been checked against measurements, and aren't rates of growth or etching.", "tables": [{"of": "From the gas over the saddle. It's for a free site and an ideal gas at 1 Torr, and holds while adsorbed molecules mostly desorb again. None is given where they would mostly fill the site.", "rates": [{"celsius": 400, "log10_per_second": {"r²SCAN+rVV10": -12.1, "CCSD(T) on a cluster": -13.7, "HSE06-D3(BJ)": -11.0, "rev-vdW-DF2": -10.3, "RPBE": -18.2, "ωB97M-V on a cluster": -13.4}, "spread_in_decades": 3.4}, {"celsius": 600, "log10_per_second": {"r²SCAN+rVV10": -8.6, "CCSD(T) on a cluster": -9.8, "HSE06-D3(BJ)": -7.8, "rev-vdW-DF2": -7.3, "RPBE": -13.4, "ωB97M-V on a cluster": -9.6}, "spread_in_decades": 2.5}, {"celsius": 800, "log10_per_second": {"r²SCAN+rVV10": -6.4, "CCSD(T) on a cluster": -7.4, "HSE06-D3(BJ)": -5.7, "rev-vdW-DF2": -5.3, "RPBE": -10.3, "ωB97M-V on a cluster": -7.2}, "spread_in_decades": 2.1}, {"celsius": 1000, "log10_per_second": {"r²SCAN+rVV10": -4.9, "CCSD(T) on a cluster": -5.7, "HSE06-D3(BJ)": -4.3, "rev-vdW-DF2": -3.9, "RPBE": -8.1, "ωB97M-V on a cluster": -5.5}, "spread_in_decades": 1.8}]}, {"of": "From the adsorbed complex over the saddle. The molecule can desorb instead, so this doesn't rank gases by how readily they react.", "rates": [{"celsius": 400, "log10_per_second": {"r²SCAN+rVV10": -2.8, "CCSD(T) on a cluster": -5.2, "HSE06-D3(BJ)": -2.9, "rev-vdW-DF2": -1.2, "RPBE": null, "ωB97M-V on a cluster": -5.0}, "spread_in_decades": 4.0}, {"celsius": 600, "log10_per_second": {"r²SCAN+rVV10": 0.9, "CCSD(T) on a cluster": -1.0, "HSE06-D3(BJ)": 0.8, "rev-vdW-DF2": 2.1, "RPBE": null, "ωB97M-V on a cluster": -0.8}, "spread_in_decades": 3.1}, {"celsius": 800, "log10_per_second": {"r²SCAN+rVV10": null, "CCSD(T) on a cluster": 1.7, "HSE06-D3(BJ)": 3.2, "rev-vdW-DF2": 4.2, "RPBE": null, "ωB97M-V on a cluster": 1.8}}, {"celsius": 1000, "log10_per_second": {"r²SCAN+rVV10": null, "CCSD(T) on a cluster": 3.6, "HSE06-D3(BJ)": 4.8, "rev-vdW-DF2": null, "RPBE": null, "ωB97M-V on a cluster": 3.7}}]}, {"of": "Backwards from the path's end over the saddle. The molecule can desorb instead, so this doesn't rank gases by how readily they react.", "rates": [{"celsius": 400, "log10_per_second": {"r²SCAN+rVV10": -4.9, "CCSD(T) on a cluster": -7.8, "HSE06-D3(BJ)": -6.2, "rev-vdW-DF2": -4.0, "RPBE": null, "ωB97M-V on a cluster": -7.5}, "spread_in_decades": 3.8}, {"celsius": 600, "log10_per_second": {"r²SCAN+rVV10": null, "CCSD(T) on a cluster": null, "HSE06-D3(BJ)": -2.1, "rev-vdW-DF2": null, "RPBE": null, "ωB97M-V on a cluster": null}}]}]}, "notes": ["HSE06-D3(BJ)'s values, and those on a cluster that build on them, are less sure, since the program warned of the saddle (dispersion reference change)."], "states": {"about": "All of these are r²SCAN+rVV10's, unless a key names another method. An atom's number is its place in the cell, and a bonded neighbour is any atom within about 1.3 times the sum of the covalent radii, which at a saddle can be a mere contact. Energies count from the surface before the step, with any arriving gas far away. An imaginary wavenumber is from DFT's curvature along a direction that the optimiser's model gave, so its size is a lower limit. Stiff vibrations are the harmonic ones above 1300 cm⁻¹, of the atoms around the reacting bonds alone. Bader's charges are left out where their basins were doubtful, and on a slab with covalent bonds between like atoms, where their signs can mislead. Löwdin's are on another scale, and are too positive by the electrons that their orbitals miss, as their mean shows. A slab's gap and edges are those of the whole thin slab at its k-points, surface states and underside included, so they aren't the material's own. Those points omit Γ, so they can overstate even the slab's gap, and serve only to compare states. Where a molecule has no bound empty level, its LUMO is a state of its box. The dipole is the whole cell's, and is positive where its positive end is on top.", "in_order": [{"state": "the surface before the step", "is": "a minimum", "lengths_Å": {"Si5–H89": 1.5}, "stiff_vibrations_per_cm": [2144], "bonded_neighbours_Å": {"Si5": "H89 1.50, Si14 2.35, Si18 2.35, Si17 2.35", "H89": "Si5 1.50"}, "loewdin_charges_e": {"Si5": 0.15, "H89": -0.05, "mean of all atoms": 0.04}, "gap_eV": {"r²SCAN+rVV10": 1.26, "HSE06-D3(BJ)": 1.67}, "band_edges_from_the_vacuum_eV": {"r²SCAN+rVV10": {"highest_filled": -4.99, "lowest_empty": -3.74}, "HSE06-D3(BJ)": {"highest_filled": -5.22, "lowest_empty": -3.54}}, "dipole_e_Å": 0.0}, {"state": "the arriving gas", "is": "a molecule of GeCl₄", "lengths_Å": {"Ge91–Cl92": 2.11}, "bonded_neighbours_Å": {"Ge91": "Cl92 2.11, Cl93 2.11, Cl94 2.11, Cl95 2.11", "Cl92": "Ge91 2.11"}, "loewdin_charges_e": {"Ge91": 1.06, "Cl92": -0.19, "mean of all atoms": 0.06}, "homo_lumo_gap_eV": {"r²SCAN+rVV10": 5.29, "HSE06-D3(BJ)": 6.33}}, {"state": "the adsorbed complex", "is": "a minimum off the path, the lowest that was found with the gas whole, which may lie at another site", "energy_eV": -0.27, "lengths_Å": {"Ge91–Cl92": 2.12, "Ge91–H89": 3.04, "Cl93–H89": 3.08}, "stiff_vibrations_per_cm": [2191], "bonded_neighbours_Å": {"H89": "Si5 1.49", "Ge91": "Cl94 2.12, Cl93 2.12, Cl92 2.12, Cl95 2.12", "Cl92": "Ge91 2.12", "Cl93": "Ge91 2.12"}, "loewdin_charges_e": {"H89": -0.07, "Ge91": 1.05, "Cl92": -0.19, "Cl93": -0.19, "mean of all atoms": 0.04}, "gap_eV": {"r²SCAN+rVV10": 1.26, "HSE06-D3(BJ)": 1.67}, "dipole_e_Å": -0.01}, {"state": "the path's start", "is": "a minimum", "energy_eV": -0.21, "lengths_Å": {"Ge91–Si5": 5.18, "Cl92–H89": 3.32, "Ge91–Cl92": 2.12, "Si5–H89": 1.49}}, {"state": "the saddle", "is": "a saddle", "energy_eV": 1.95, "lengths_Å": {"Ge91–Si5": 3.06, "Cl92–H89": 1.85, "Ge91–Cl92": 2.8, "Si5–H89": 1.81}, "angles_deg": {"Cl92–Ge91–Si5": 71, "H89–Si5–Ge91": 29, "Ge91–Cl92–H89": 37, "Si5–H89–Cl92": 136}, "imaginary_wavenumber_per_cm": 830, "bonded_neighbours_Å": {"Si5": "H89 1.81, Si18 2.34, Si14 2.36, Si17 2.36", "H89": "Ge91 1.72, Si5 1.81", "Ge91": "H89 1.72, Cl95 2.13, Cl94 2.13, Cl93 2.16", "Cl92": "none"}, "loewdin_charges_e": {"Si5": 0.18, "H89": 0.05, "Ge91": 0.9, "Cl92": -0.45, "mean of all atoms": 0.04}, "gap_eV": {"r²SCAN+rVV10": 0.85, "HSE06-D3(BJ)": 1.3}, "dipole_e_Å": -0.5}, {"state": "the path's end", "is": "a minimum", "energy_eV": -0.36, "lengths_Å": {"Ge91–Si5": 2.42, "Cl92–H89": 1.29, "Ge91–Cl92": 4.61, "Si5–H89": 4.93}, "stiff_vibrations_per_cm": [2832], "bonded_neighbours_Å": {"Si5": "Si18 2.35, Si14 2.35, Si17 2.35, Ge91 2.42", "H89": "Cl92 1.29", "Ge91": "Cl93 2.15, Cl94 2.15, Cl95 2.18, Si5 2.42", "Cl92": "H89 1.29"}, "loewdin_charges_e": {"Si5": 0.04, "H89": 0.26, "Ge91": 0.76, "Cl92": -0.2, "mean of all atoms": 0.04}, "gap_eV": {"r²SCAN+rVV10": 1.25, "HSE06-D3(BJ)": 1.67}, "dipole_e_Å": -0.48}, {"state": "the surface after the step", "is": "a minimum", "lengths_Å": {"Ge91–Si5": 2.42}, "bonded_neighbours_Å": {"Si5": "Si14 2.35, Si18 2.35, Si17 2.35, Ge91 2.42", "Ge91": "Cl95 2.16, Cl94 2.16, Cl93 2.16, Si5 2.42"}, "loewdin_charges_e": {"Si5": 0.03, "Ge91": 0.77, "mean of all atoms": 0.04}, "gap_eV": {"r²SCAN+rVV10": 1.25, "HSE06-D3(BJ)": 1.67}, "band_edges_from_the_vacuum_eV": {"r²SCAN+rVV10": {"highest_filled": -5.68, "lowest_empty": -4.43}, "HSE06-D3(BJ)": {"highest_filled": -5.92, "lowest_empty": -4.25}}, "dipole_e_Å": -0.44}, {"state": "the leaving gas", "is": "a molecule of HCl", "lengths_Å": {"Cl92–H89": 1.28}, "stiff_vibrations_per_cm": [2973], "bonded_neighbours_Å": {"H89": "Cl92 1.28", "Cl92": "H89 1.28"}, "loewdin_charges_e": {"H89": 0.28, "Cl92": -0.19, "mean of all atoms": 0.05}, "homo_lumo_gap_eV": {"r²SCAN+rVV10": 7.77, "HSE06-D3(BJ)": 8.29}}]}, "structures": {"about": "Positions in Å of the reacting groups and the atoms that hold them, with the vacuum along +z. The slab is periodic in its plane, so two bonded atoms may be printed a cell apart. The minima and saddles are r²SCAN+rVV10's.", "the path's start": "Si5 1.92 5.55 17.67; Si14 1.92 3.33 16.92; Si17 0.00 6.66 16.90; Si18 3.85 6.66 16.91; H89 1.91 5.57 19.17; Ge91 2.76 4.12 22.58; Cl92 1.34 3.14 21.35; Cl93 4.34 4.83 21.37; Cl94 1.83 5.74 23.57; Cl95 3.51 2.75 24.01", "the saddle": "Si5 1.94 5.56 17.61; Si14 1.92 3.29 16.98; Si17 -0.03 6.68 16.98; Si18 3.90 6.69 16.98; H89 1.36 5.23 19.29; Ge91 2.28 5.75 20.64; Cl92 -0.09 4.38 20.06; Cl93 4.15 6.84 20.63; Cl94 1.02 7.11 21.68; Cl95 2.83 3.98 21.67", "the path's end": "Si5 1.92 5.55 17.62; Si14 1.92 3.30 16.93; Si17 -0.02 6.67 16.93; Si18 3.87 6.67 16.94; H89 -0.58 3.51 21.35; Ge91 1.92 5.57 20.04; Cl92 -1.84 3.24 21.34; Cl93 3.65 6.49 20.93; Cl94 0.23 6.57 20.93; Cl95 1.85 3.59 20.94"}, "run_times": ["relaxations with the learned potential PET-MAD and D3(BJ) (90 atoms): 19 s on 8 vCPUs (AMD EPYC).", "search for the step's paths with the learned potential PET-MAD and D3(BJ), 2 runs (95 atoms): 4,091 to 10,362 s each on 16 vCPUs (AMD EPYC, Intel Xeon).", "search for the lowest product with the learned potential PET-MAD and D3(BJ) (95 atoms): 171 s on 16 vCPUs (AMD EPYC).", "r²SCAN+rVV10 relaxation in our DFT code, with the learned potential PET-MAD choosing the steps, 5 runs (90 to 95 atoms): 29 to 147 s each on 16 vCPUs (AMD EPYC, Intel Xeon).", "r²SCAN+rVV10 single point in our DFT code, with a search for lower electronic states, 8 runs (90 to 95 atoms): 54 to 121 s each on 16 vCPUs (AMD EPYC, Intel Xeon).", "r²SCAN+rVV10 relaxation of a molecule in our DFT code, with the learned potential PET-MAD choosing the steps, 3 runs (2 to 5 atoms): 16 to 21 s each on 8 vCPUs (AMD EPYC, Intel Xeon).", "r²SCAN+rVV10 single point of a molecule in our DFT code, with a search for lower electronic states, 3 runs (2 to 5 atoms): 11 to 20 s each on 8 vCPUs (AMD EPYC, AMD EPYC 9755).", "rev-vdW-DF2 single point of a molecule in our DFT code, with a search for lower electronic states, 3 runs (2 to 5 atoms): 10 to 14 s each on 8 vCPUs (AMD EPYC, AMD EPYC 9755).", "RPBE single point of a molecule in our DFT code, with a search for lower electronic states, 3 runs (2 to 5 atoms): 8 s each on 8 vCPUs (AMD EPYC, AMD EPYC 9755, Intel Xeon).", "HSE06-D3(BJ) single point of a molecule in our DFT code, with a search for lower electronic states, 3 runs (2 to 5 atoms): 9 to 18 s each on 8 vCPUs (AMD EPYC, AMD EPYC 9755).", "ωB97M-V single point of a molecule in our DFT code, with a search for lower electronic states, 2 runs (2 to 5 atoms): 38 to 93 s each on 8 vCPUs (AMD EPYC 9755, Intel Xeon).", "rev-vdW-DF2 single point in our DFT code, with a search for lower electronic states, 3 runs (90 to 93 atoms): 35 to 132 s each on 16 vCPUs (AMD EPYC, Intel Xeon).", "RPBE single point in our DFT code, with a search for lower electronic states, 3 runs (90 to 93 atoms): 25 to 54 s each on 16 vCPUs (AMD EPYC).", "HSE06-D3(BJ) single point in our DFT code, with a search for lower electronic states (90 atoms): 243 s on 16 vCPUs (AMD EPYC).", "ωB97M-V single point in our DFT code, with a search for lower electronic states (90 atoms): 51 s on one H200.", "HSE06-D3(BJ) single point in our DFT code, with a search for lower electronic states (93 atoms): 19 s on one H100.", "ωB97M-V single point in our DFT code, with a search for lower electronic states (93 atoms): 37 s on one H100.", "r²SCAN+rVV10 force constants by finite differences in our DFT code, 7 runs (90 to 95 atoms): 163 to 1,352 s each on 16 vCPUs (AMD EPYC, Intel Xeon, Intel Xeon 6975P-C).", "r²SCAN+rVV10 force constants by finite differences in our DFT code, 3 runs (2 to 5 atoms): 28 to 67 s each on 8 vCPUs (AMD EPYC, AMD EPYC 9755).", "r²SCAN+rVV10 search for saddles and their ends in our DFT code, with the learned potential PET-MAD choosing the steps (95 atoms): 1,033 s on 16 vCPUs (Intel Xeon).", "HSE06-D3(BJ) single point in our DFT code, with a search for lower electronic states (90 atoms): 21 s on one H200.", "rev-vdW-DF2 single points on 4 structures in our DFT code, with a search for lower electronic states (95 atoms): 441 s on 16 vCPUs (AMD EPYC 9755).", "RPBE single points on 4 structures in our DFT code, with a search for lower electronic states (95 atoms): 435 s on 16 vCPUs (Intel Xeon).", "HSE06-D3(BJ) single points on 4 structures in our DFT code, with a search for lower electronic states (95 atoms): 74 s on one H100.", "single points of a molecule or a capped cluster in HSE06-D3(BJ), ωB97M-V, r²SCAN+rVV10, in a triple-zeta basis, in our DFT code, 7 runs (2 to 19 atoms): 2 to 45 s each on 8 vCPUs (AMD EPYC, AMD EPYC 9755, Intel Xeon).", "CCSD(T) of a molecule or a capped cluster in a triple-zeta basis, with MP2 in a quadruple-zeta one, in our DFT code, 2 runs (2 to 14 atoms): 2 to 35 s each on 8 vCPUs (AMD EPYC).", "CCSD(T) of a molecule or a capped cluster in a triple-zeta basis, with MP2 in a quadruple-zeta one, in our DFT code, 2 runs (5 to 17 atoms): 20 to 129 s each on 16 vCPUs (AMD EPYC).", "CCSD(T) of a molecule or a capped cluster in a triple-zeta basis, with MP2 in a quadruple-zeta one, in our DFT code, 3 runs (19 atoms): 51 to 68 s each on 32 vCPUs (AMD EPYC, Intel Xeon)."]}